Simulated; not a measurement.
{"formula": "KDy(CO3)2", "space_group": "C2/c", "property": "band gap under pressure", "method": {"name": "r²SCAN, from cells of slightly less and more volume with the shape and atoms relaxed, at 0 K", "program": "our DFT code", "known_error": "In our tests of r²SCAN on nine mostly stiff crystals without moments, the gap's dE/d ln V was on average 1.0 eV from the measured one and its dE/dP 7 meV per GPa, though a soft crystal's error per GPa can be many times that; none of those tests used our PAW files with 4f in the core."}, "notes": ["With 4f held in the core, the band edges are those of the other electrons, and the real crystal may have a 4f level between them.", "The remaining notes are on the crystal's structure and ground state.", "Dy is calculated as trivalent, with its 4f electrons held in the core, so their moment and levels are left out. Its PAW file is pslibrary's, regenerated with an added f projector that was set by agreement with VASP.", "The gap in r²SCAN is usually too narrow, but the 4f levels that are left out, above all Pr's and Tb's, can really lie inside a wide gap, and make the real one narrower still."], "structure": {"cell": {"a": 8.379, "b": 9.544, "c": 6.902, "beta": 110.15}, "sites": [["K", "4e", 0, 0.1229, 0.25], ["Dy", "4e", 0, 0.5936, 0.25], ["C", "8f", 0.231, 0.3754, 0.2549], ["O", "8f", 0.0846, 0.3828, 0.1048], ["O", "8f", 0.1739, 0.2306, 0.7239], ["O", "8f", 0.232, 0.0215, 0.6185]], "relaxed_in": "r²SCAN", "starting_structure": "a calculated one from the Materials Project"}, "values": {"gap_slope_with_pressure_meV_per_GPa": 42.5, "gap_slope_with_log_volume_eV": -2.49, "least_direct_gap_slope_with_log_volume_eV": -2.49, "hydrostatic_bulk_modulus_GPa": 58.6}, "ground_state": {"method": "r²SCAN", "program": "our DFT code", "energy_above_hull_meV_per_atom": 0, "band_gap_eV": 4.96, "magnetic_order_without_4f_moments": "none"}, "notes_on_the_results": {"notes": ["With 2% less and more volume (steps of 0.02 in ln V), and the shape and atoms relaxed, the pressure changes by +1.22 and −1.12 GPa, which is a bulk modulus of 58.6 GPa. Each 1% of volume changes a by 0.22%, b by 0.19% and c by 0.58%, and the angles too.", "The r²SCAN gap changes by +52 meV when squeezed and by −48 meV when stretched, so dE/d ln V is −2.49 eV and dE/dP is 42.5 meV per GPa.", "The gap stays direct, so the least direct gap has nearly the same slope."]}, "run_times": {"this_property": ["Our DFT code, r²SCAN relaxation in a fixed cell, 7 runs (20 atoms, 160 k-points): from 17 s (3 steps) to 28 s (4 steps) on 16 vCPUs (AMD EPYC), summing to 2.6 min.", "Our DFT code, r²SCAN single point with band energies, 3 runs (20 atoms, 45 k-points, bands at 56 k-points): 6 to 10 s each on 16 vCPUs (AMD EPYC), summing to 25 s.", "Together these used 49 vCPU-minutes."]}}